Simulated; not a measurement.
{"material": "amorphous Si₂N₂O", "defect": "O in place of N", "method": "These results are calculated by density functional theory, in the hybrid HSE06 unless a key names another functional. The film is modelled by 6 periodic cells, with no surface, which were chosen from 32 for a low energy, a wide gap and few dangling bonds. First the learned potential PET-MAD-S 1.6 quenched 1 from the melt at about 60 K/ps, with springs to keep hot anions from pairing; learned NEP potentials quenched 5 from the melt at about 4 K/ps and a chosen density, with springs against gas molecules, and the learned PET-MAD-S 1.6 annealed those. r²SCAN then aged each by keeping whichever of over 100 local disturbances lowered it, and r²SCAN+rVV10 relaxed it to zero stress. Plain r²SCAN then relaxed its atoms once more. Each site is a random N atom of a cell. The film only relaxes about the defect, and isn't melted or annealed with it, so an impurity that was there during growth may be bonded otherwise. Our plane-wave PAW DFT code relaxed each charge at fixed volume and spin, first in r²SCAN (500 eV) from distorted starts and from the neighbouring charges' structures, and then in HSE06 (450 eV) from the best of those, at the k-point (¼, ¼, ¼), with Γ too for the band edges. Spin–orbit coupling and zero-point motion are left out. Charged cells have Kumagai and Oba's correction, and vertical levels that of Gake et al., both in our own code, with the film's dielectric constants from perturbation theory in r²SCAN, at Γ in one to three of its cells.", "known_error": "In our tests, mostly on vacancies, H and main-group guests in oxides and nitrides, a site's thermodynamic level in HSE06 moved by 0.05 eV in VASP at the same structures (root mean square), by 0.2 in a cell four times as large, and by 0.2 with 60% more starts, which moved a mean of six sites by 0.1. Most hardly moved, and a few by 1 eV or more. Those starts moved HSE06's vertical levels by 0.4 eV, and formation energies in both HSE06 and r²SCAN by 0.2, apart from two sites in Si₃N₄. Where we compared them, HSE06's gaps of such cells lay from about 1.5 eV under measured ones (SiO₂ and AlN) to about 1 over (Nb₂O₅), so whether a level near an edge is in a real film's gap isn't settled.", "check_against_measurements": "We found no measured level of an identified defect in an amorphous nitride. In HSE06, eleven vertical levels in amorphous oxides were 0.9 eV from measured absorption, photoemission and detrapping energies (root mean square), which misses our bar of 0.6, though an absorption also has the attraction that these leave out. The error in a change was 1.2 eV, against 2.1 for predicting none. HSE06's thermodynamic levels in two silicate glasses failed against redox potentials in melts: under 80% of pairs were in order, and changes were worse than predicting none. A melt compensates each charge and these cells don't, and the errors follow the defect's charge, by about 1 eV for each unit.", "warnings": ["Some of these results are doubtful; see the notes after them."], "definitions": "A level is the Fermi level at which two relaxed charges are equal in energy, whatever barrier lies between them. A vertical level keeps the atoms of its first charge, and has no attraction between electron and hole. Each method's edges are its own highest filled and lowest empty levels of the same cell with nothing added. They can be tail states, and they and the film's own traps can lie on the miscoordinated atoms that a fast quench leaves. U is the level at which a charge gains an electron less that at which it loses one. It is given only at sites where every carrier is on or beside the defect, so its mean needn't be the difference of the mean levels. A carrier counts as spread if under about half of it lies in a sphere of 15 atoms' volume. So small a cell can't hold a shallow, hydrogen-like state. A state with no unpaired electron is spin-restricted. Each method has its own state of each charge, which is the lowest that it found, except that one with a spread carrier has to be 0.7 eV lower to count, and one with a carrier trapped elsewhere 0.5 eV. Charges that weren't tried can be lower, as the film itself can trap further carriers. A bond is any contact within 0.45 Å of the covalent radii's sum that no third atom bridges at over 80°. Formation energies have the Fermi level at the method's own valence edge, and exchange atoms with O₂ molecules and N₂ molecules. They leave out what the glass itself gained, where undoing the defect shows a gain. An atom's spin or share is that in its Voronoi cell.", "charges_tried": ["+1", "0", "−1"], "site": "4 of 6", "place_angstrom": [6.26, 9.37, 9.93], "bonds_of_the_N_that_was_there_in_r2scan": "Si at 1.68, Si at 1.73, Si at 1.78 Å", "the_host_cells_atoms_by_number_of_bonds_in_r2scan": {"N": {"2": 1, "3": 42, "4": 1}, "O": {"2": 21, "3": 1}, "Si": {"4": 43, "5": 1}}, "structure_before_relaxing_made_from_the_r2scan_host": {"lattice_angstrom": [[10.914, -0.054, 0.13], [-0.053, 10.966, 0.241], [0.13, 0.241, 10.804]], "positions_angstrom": {"N1": [7.07, 7.89, 7.65], "N2": [8.35, 8.56, 3.06], "N3": [9.15, 5.31, 3.82], "N4": [4.66, 2.95, 1.29], "N5": [0.16, 7.31, 9.92], "N6": [0.18, 7.77, 3.77], "N7": [9.4, 1.36, 2.13], "N8": [4.72, 7.59, 9.45], "N9": [7.15, 4.11, 5.3], "N10": [1.96, 6.48, 0.44], "N11": [10.13, 6.5, 1.86], "N12": [2.48, 6.41, 8.42], "N13": [0.32, 10.53, 9.38], "N14": [7.04, 9.57, 5.29], "N15": [10.69, 0.41, 7.08], "N16": [4.58, 2.88, 9.33], "N17": [0.65, 8.8, 1.21], "N18": [1.11, 5.06, 3.79], "N19": [4.57, 0.67, 7.57], "N20": [6.7, 1.43, 5.86], "N21": [10.74, 10.15, 3.73], "N22": [9.74, 8.45, 8.15], "N23": [2.72, 9.41, 2.91], "N24": [6.81, 4.29, 10.28], "N25": [9.08, 0.67, 4.9], "N26": [0.22, 2.04, 4.36], "N27": [8.83, 8.58, 10.92], "N28": [4.14, 2.86, 6.56], "N29": [2.09, 1.67, 8.58], "N30": [4.63, 4.91, 4.65], "N31": [6.81, 4.12, 2.55], "N32": [9.22, 5.74, 6.67], "N33": [9.28, 2.9, 6.58], "N34": [4.42, 7.42, 1.33], "N35": [1.86, 0.17, 0.3], "N36": [9.03, 4.03, 0.93], "N37": [4.16, 11.0, 5.42], "N38": [3.83, 0.69, 2.48], "N39": [4.1, 5.25, 10.42], "N40": [7.07, 0.14, 3.15], "N41": [5.15, 9.08, 3.41], "N42": [2.75, 3.19, 3.56], "N43": [4.99, 5.14, 7.8], "O44": [4.12, 9.87, 0.55], "O45": [9.26, 8.27, 5.68], "O46": [2.71, 5.19, 6.16], "O47": [7.08, 1.91, 0.96], "O48": [8.5, 10.62, 9.13], "O49": [2.2, 10.32, 7.25], "O50": [0.53, 4.55, 7.42], "O51": [0.39, 3.21, 2.02], "O52": [0.66, 7.03, 6.59], "O53": [3.16, 6.91, 3.8], "O54": [2.4, 3.08, 10.89], "O55": [7.64, 10.5, 0.95], "O56": [7.62, 6.35, 1.67], "O57": [9.33, 3.99, 8.99], "O58": [6.92, 3.19, 7.84], "O59": [5.27, 2.46, 3.88], "O60": [7.24, 6.82, 5.12], "O61": [8.61, 6.26, 9.69], "O62": [4.64, 9.01, 7.33], "O63": [10.91, 2.27, 10.65], "O64": [2.31, 8.95, 9.78], "O65": [3.49, 5.1, 2.18], "Si66": [10.14, 1.57, 5.9], "Si67": [4.92, 8.69, 10.79], "Si68": [10.18, 0.81, 3.57], "Si69": [3.12, 10.66, 1.51], "Si70": [9.83, 4.28, 7.47], "Si71": [10.1, 2.67, 1.21], "Si72": [4.06, 10.4, 3.85], "Si73": [8.49, 4.71, 10.17], "Si74": [4.24, 4.56, 6.29], "Si75": [7.34, 8.14, 6.09], "Si76": [5.95, 3.99, 4.05], "Si77": [0.45, 7.12, 0.78], "Si78": [3.76, 2.05, 8.1], "Si79": [3.02, 5.13, 3.75], "Si80": [7.46, 0.29, 4.84], "Si81": [9.49, 7.61, 9.65], "Si82": [1.08, 3.31, 3.5], "Si83": [1.27, 9.93, 10.63], "Si84": [4.96, 1.43, 6.0], "Si85": [6.85, 9.4, 3.58], "Si86": [3.91, 3.59, 10.72], "Si87": [3.82, 10.33, 7.02], "Si88": [7.53, 2.85, 6.39], "Si89": [4.01, 2.37, 2.79], "Si90": [1.83, 7.37, 9.63], "Si91": [4.12, 6.09, 8.93], "Si92": [8.19, 5.49, 5.26], "Si93": [9.91, 10.19, 8.44], "Si94": [7.82, 0.76, 1.75], "Si95": [9.74, 8.76, 4.12], "Si96": [0.96, 9.08, 2.88], "Si97": [5.79, 8.5, 8.45], "Si98": [8.3, 4.97, 2.28], "Si99": [8.69, 7.56, 1.66], "Si100": [5.88, 3.93, 8.82], "Si101": [3.5, 6.02, 0.91], "Si102": [1.57, 5.78, 7.13], "Si103": [6.31, 3.32, 1.07], "Si104": [1.55, 1.88, 10.25], "Si105": [3.93, 7.98, 2.88], "Si106": [10.0, 7.32, 6.88], "Si107": [7.79, 9.88, 10.4], "Si108": [1.26, 0.34, 7.84], "Si109": [10.73, 6.05, 3.49], "O110": [6.26, 9.37, 9.93]}}, "gap_in_hse06_ev": 4.78, "gap_in_r2scan_ev": 3.81, "levels": [{"charges": "+1/0", "above_valence_edge_in_hse06_ev": 3.16, "below_conduction_edge_in_hse06_ev": 1.61, "above_valence_edge_in_r2scan_ev": 2.43, "notes_on_hse06": ["Here the spin changes on the atoms beside the O, and hardly on the O itself."]}, {"charges": "0/−1", "above_valence_edge_in_hse06_ev": 1.06, "below_conduction_edge_in_hse06_ev": 3.72, "above_valence_edge_in_r2scan_ev": 0.47, "notes_on_hse06": ["Here the spin changes on the atoms beside the O, and hardly on the O itself."]}, {"charges": "+1/−1", "above_valence_edge_in_hse06_ev": 2.11, "below_conduction_edge_in_hse06_ev": 2.67, "above_valence_edge_in_r2scan_ev": 1.45}], "vertical_levels": [{"from_charge": "0", "to_charge": "+1", "above_valence_edge_in_hse06_ev": 0.98, "below_conduction_edge_in_hse06_ev": 3.8}, {"from_charge": "0", "to_charge": "−1", "above_valence_edge_in_hse06_ev": 4.7, "below_conduction_edge_in_hse06_ev": 0.08}], "u_by_charge_in_hse06_ev": {"0": -2.1}, "states_in_hse06": [{"charge": "+1", "unpaired_electrons": 0, "lowest_of_the_charges_tried_at_fermi_levels": "below 2.11 eV", "formation_energy_in_hse06_ev": -4.1, "formation_energy_in_r2scan_ev": -3.5, "correction_included_in_hse06_ev": 0.25, "bonds_of_the_added_O": "Si at 1.61, Si at 1.62 Å", "unpaired_electrons_tried_in_either_method": [0], "starts": {"HSE06": 2, "r²SCAN": 10}, "largest_force_ev_per_angstrom": 0.022, "relaxed_positions_of_atoms_that_moved_over_0.15_angstrom": {"N1": [6.96, 8.06, 7.59], "O49": [2.07, 10.38, 7.16], "O55": [7.89, 10.56, 0.98], "O62": [4.29, 8.86, 7.02], "Si87": [3.66, 10.35, 6.87], "Si97": [5.44, 8.28, 7.98], "Si107": [7.9, 9.84, 10.55], "O110": [6.4, 9.29, 10.41]}}, {"charge": "0", "unpaired_electrons": 1, "carriers": "on or beside the defect", "formation_energy_in_hse06_ev": -0.93, "formation_energy_in_r2scan_ev": -1.07, "bonds_of_the_added_O": "Si at 1.66, Si at 1.72, Si at 2.08 Å", "atoms_with_most_spin": [{"atom": "Si67", "spin": 0.56, "from_the_added_atom_angstrom": 2.1, "bonds": "O at 1.69, N at 1.73, N at 1.78, O at 2.08 Å"}], "unpaired_electrons_tried_in_either_method": [1], "starts": {"HSE06": 1, "r²SCAN": 16}, "largest_force_ev_per_angstrom": 0.041, "relaxed_positions_of_atoms_that_moved_over_0.15_angstrom": {"N8": [4.93, 7.63, 9.58], "N34": [4.26, 7.36, 1.45], "Si67": [5.17, 8.59, 11.06], "O110": [6.31, 9.64, 9.68]}}, {"charge": "−1", "unpaired_electrons": 0, "carriers": "on or beside the defect", "lowest_of_the_charges_tried_at_fermi_levels": "above 2.11 eV", "formation_energy_in_hse06_ev": 0.13, "formation_energy_in_r2scan_ev": -0.6, "correction_included_in_hse06_ev": 0.26, "bonds_of_the_added_O": "Si at 1.62, Si at 1.70 Å", "shortest_new_or_shortened_unbridged_contacts_between_the_films_cations": ["Si91–Si97 at 2.42 Å"], "unpaired_electrons_tried_in_either_method": [0, 2], "starts": {"HSE06": 1, "r²SCAN": 18}, "largest_force_ev_per_angstrom": 0.009, "relaxed_positions_of_atoms_that_moved_over_0.15_angstrom": {"N8": [6.17, 9.09, 10.02], "N14": [7.04, 9.52, 5.14], "N34": [4.28, 7.57, 1.39], "N37": [4.14, 10.96, 5.58], "N38": [3.7, 0.75, 2.67], "N39": [4.22, 5.42, 10.4], "N41": [4.97, 9.08, 3.63], "O44": [4.31, 10.15, 0.8], "O48": [8.41, 10.46, 8.99], "O55": [7.83, 10.73, 0.62], "O62": [4.42, 8.93, 7.64], "Si67": [5.38, 9.05, 11.53], "Si69": [3.09, 10.74, 1.65], "Si72": [3.96, 10.41, 4.0], "Si85": [6.78, 9.31, 3.34], "Si87": [3.79, 10.31, 7.18], "Si91": [4.33, 6.22, 8.83], "Si97": [5.64, 8.24, 8.56], "Si105": [3.8, 8.03, 2.99], "O110": [6.66, 9.11, 12.52]}}], "notes_on_the_results": {"warnings": ["In Si₃N₄, in both HSE06 and r²SCAN, a longer search lowered a few sites of defects in place of N by 2 eV or more, as the network rebonded about them, so these formation energies are the least settled."]}}